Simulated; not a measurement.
{"formula": "K3Ac2PuS6", "space_group": "C2/m", "property": "refractive index and optical absorption", "method": {"name": "r²SCAN+rVV10 by independent particles, moved to HSE06's gap, without excitons, local fields, phonons or spin–orbit coupling", "program": "dft", "known_error": "We have no test on magnets, and in our tests on 54 other crystals with direct gaps over 1.2 eV, it missed the refractive index measured below the gap by 3% on average."}, "notes": ["Spin–orbit coupling, which is left out, splits a partly filled f shell, and may change the gap and this spectrum markedly.", "The onsets share the error of HSE06's gap. We have no test on such magnets, and in our tests on four magnetic dioxides of actinides HSE06 missed the measured gap by 0.3 eV on average.", "Coordinates of k are in the reciprocal axes of the conventional cell.", "The remaining notes are on the crystal's structure and ground state.", "A partly filled 5f shell has several states in r²SCAN, and a calculation can end in one that is up to 0.1 eV per atom above the lowest, with another gap and another ranking of the magnetic orders.", "r²SCAN puts the filled 5f levels of plutonium too high and the empty ones too low, so the real gap may be much wider than r²SCAN's.", "With spin–orbit coupling a gap in r²SCAN+rVV10 is usually too narrow, so it needn't be nearer the real one than the gap without.", "r²SCAN+rVV10 can choose the wrong magnetic order, or give one to a crystal that really has none."], "caution": "Some of these results are doubtful; see the notes after them.", "structure": {"cell": {"a": 7.473, "b": 12.994, "c": 7.688, "beta": 109}, "sites": [["K", "2a", 0, 0, 0], ["K", "4g", 0, 0.3334, 0], ["Ac", "4h", 0, 0.1667, 0.5], ["Pu", "2d", 0, 0.5, 0.5], ["S", "4i", 0.2524, 0, 0.7133], ["S", "8j", 0.2307, 0.3402, 0.7145]], "relaxed_in": "r²SCAN+rVV10", "starting_structure": "a calculated one from the Alexandria database"}, "values": {"refractive_index_at_long_wavelengths": 2.0, "electronic_permittivity": 4.0, "refractive_index_at_589_nm": 2.06, "refractive_index_at_589_nm_by_polarisation": {"nearly perpendicular to the ab plane": 1.97, "at 3° from a": 2.09, "along b": 2.1}, "birefringence_at_long_wavelengths": 0.111, "birefringence_at_589_nm": 0.13, "abbe_number": 24, "onset_of_direct_absorption_at_1_per_μm_eV": 3.11, "onset_above_band_gap_eV": 0.27, "onset_of_direct_absorption_at_10_per_μm_eV": 4.66, "direct_absorption_at_589_nm_per_μm": 0, "efficiency_of_an_ideal_solar_cell_0.5_μm_thick_by_direct_absorption_percent": 1.5}, "ground_state": {"method": "r²SCAN+rVV10", "program": "dft", "energy_above_hull_meV_per_atom": 9, "magnetic_order": "ferromagnetic", "kind_of_order_is_decided_in_this_method": false}, "notes_on_the_results": {"notes": ["Every transition is moved up by 2.00 eV, which makes the least direct gap 3.05 eV, as in HSE06. The band gap in HSE06 is 2.84 eV, and without phonons nothing is absorbed between the two.", "The transition across r²SCAN+rVV10's least direct gap, at the zone-boundary point k = (0, 1, 0.5), is forbidden or nearly so: its Kane energy 2|p|²/m is under 0.01 eV. The first transition at that point whose mean Kane energy is 1 eV or more lies 1.89 eV higher.", "Some polarisation reaches 1 per μm at 3.09 eV, but from 3.18 to 3.61 eV none does, and only at 3.72 eV do they all. The first polarisation lies along b and the last at 49° from a, 90° apart. In between, the strongest absorption falls back to 0.08 per μm, at 3.55 eV.", "Up to 10 eV, the mean ε₂, smoothed by 0.1 eV, has peaks of 1.4 at 4.8 eV and 6.5 at 8.9 eV.", "Sunlight (AM1.5G) offers 2.8 mA/cm² above the band gap of 2.84 eV, of which a film 500 nm thick on a mirror, with no reflection at its front, absorbs 0.6 by direct transitions. With only the radiative loss of a perfect absorber with that gap, a film's efficiency would be 1.5%. That is as uncertain as the absorption near the edge.", "The shift exceeds the gap that it corrects, so the strength of the absorption near the edge is uncertain. Where that absorption is strong, the index is uncertain too, even at long wavelengths. In a magnet one shift for all transitions is crude, and those within an ion's own shell, which colour many such crystals, are missing. With Pu, spin–orbit coupling could lower the edge by anything from almost nothing to about 1.2 eV, and no value from this spectrum is corrected for that. If p, d or f levels of Pu form a band edge, spin–orbit coupling mixes them, which can brighten a weak or forbidden transition, though not one that parity forbids, and can shrink the spread between polarisations. r²SCAN+rVV10 misplaces the f levels of Pu, so the transitions from or to them are unreliable.", "A weaker band lies below the main absorption, and the onset at 1 per μm may be either's.", "The remaining notes are on the crystal's structure and ground state.", "The ground state's moments on plutonium are the spins alone, without the orbital moments that spin–orbit coupling brings. The real moments on plutonium, and their order, may be quite different, or they may vanish.", "The magnetic order is undecided, since the lowest states are too close to rank with confidence. The spins lie 7.5 Å or more apart and hardly couple, so they would be paramagnetic at all but the lowest temperatures."]}, "run_times": {"this_property": ["HSE06 single point with band energies, 2 runs (12 atoms, 3×3×3 k-mesh, bands at 6 k-points, spin-polarised): 7.2 to 18 min each on 32 vCPUs (Intel Xeon).", "PBEsol+U single point, 2 runs (12 atoms, 8 k-points, spin-polarised): 21 to 27 s each on 4 vCPUs (Intel Xeon).", "PBEsol+U search for the lowest filling of the orbitals (12 atoms, 8 k-points, spin-polarised, light settings): 4.0 min on 4 vCPUs (Intel Xeon).", "r²SCAN+rVV10 single point with independent-particle optics, 2 runs (12 atoms, 120 k-points, spin-polarised): 94 s (1 k-point for the optics, 56 empty bands) and 13 min (99 empty bands, k·p interpolation between the k-points) on 16 vCPUs (Intel Xeon).", "Together these used 18 vCPU-hours."]}}